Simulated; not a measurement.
{"property": "migration barrier of a dopant or an impurity", "host": "HfO2", "host_structure": "polar orthorhombic", "guest": "B", "defect": "interstitial B", "charge": -1, "unpaired_electrons": 0, "choice_of_charge": "A rough first look in r²SCAN tried the charges +3, +1 and −1. This one was taken as the lowest of those over part of the gap. It needn't be the stable one at a given Fermi level.", "definition": "The highest point of the lowest path that was found on which the guest can travel without end in at least one direction, counted from the defect's lowest form (a form is a relaxed local minimum), at a fixed charge and spin. As for diffusion in equilibrium, the path needn't pass through that form, though a guest that starts there has to get out of it first. The guest may take a host atom's site while that atom stays beside it (within 3.3 Å for the lowest form, unless the path has a lower one, and about 4.7 Å on the way, or 0.3 Å more in the larger cell). It leaves out the energy to form the defect, and any trapping at others.", "method": "Plane-wave PAW DFT in our DFT code, on the host's r²SCAN lattice, with the supercell fixed and all atoms free. Forms were relaxed from many starts and joined by climbing-image elastic bands, in r²SCAN at 420 eV, in 96 sites with one mean-value k-point. The search then went on from its low forms and hops in 288 sites with the Γ point. In all it took 199 relaxations and 198 bands in r²SCAN. r²SCAN's barrier is from single points on the deciding structures, at 520 eV with one mean-value k-point. HSE06's adds to each of those the change from r²SCAN to HSE06 in the 96-site cell, where both relaxed the forms and the bands. HSE06 had no search of its own. The barrier has no spin polarisation. Single points at 420 eV, with the searches' k-points, then tested the lowest form and the highest saddle against r²SCAN's triplet and, if that lay under 2.5 eV above, against a start with opposite spins. Warnings about magnetism can come from those. A charged cell has a uniform background, and no correction, which would nearly cancel in a barrier. There is no zero-point, thermal, spin–orbit or added dispersion term.", "known_errors": "Against measured barriers of interstitials, r²SCAN missed 13 in covalent semiconductors, mostly silicon, by 0.11 eV on average (at worst 0.75 too low); 5 of H, Li and He in TiO₂, SnO₂ and In₂O₃ by 0.42 eV on average (at worst 1.15 too low); and 10 loosely measured ones, most in nitrides, by 0.43 eV on average (at worst 1.15 too low). HSE06 did about as well. None was of a halogen or in HfO₂, ZrO₂ or Al₂O₃, and a measured barrier can include trapping or be along a harder direction. The search can miss a lower form or path. A second one, with other random starts and twice the effort, moved 3 of 97 barriers by over 0.1 eV. VASP, on the same structures, came within 0.02 eV of 18 r²SCAN barriers of closed-shell defects in hosts with a gap, on average, and 0.11 at worst.", "migration_barrier_eV": {"r2SCAN": 1.21, "HSE06": 1.36}, "r2SCAN_barrier_is_for_travel": "along [1 0 0]", "directions": {"about": "These are r²SCAN's as relaxed, and those by extent count from form A. Directions and planes are in the conventional cell, and stand for their equivalents, which together may span more dimensions than one path does. All but the lowest had a lighter search, and so are upper bounds.", "r2SCAN_barriers_by_extent_of_travel_eV": {"along [1 0 0]": 1.21, "within the (0 1 0) plane": 1.71, "in all three dimensions": 2.22}}, "path": {"about": "Structures and energies here are r²SCAN's as relaxed, before the final single points, and energies count from form A. A letter stands for all of a form's copies by symmetry, and a hop may be taken either way. Up to five of the lowest forms are listed, with those on the path. Other atoms than those named may lie well off their sites.", "forms": {"A": {"r2SCAN_energy_eV": 0.0, "is": "B between the sites. Nearest to the guest are 2 O at 1.48 to 1.58 Å."}, "B": {"r2SCAN_energy_eV": 0.87, "is": "B between the sites. Nearest to the guest are 2 O at 1.52 to 1.58 Å."}, "C": {"r2SCAN_energy_eV": 0.94, "is": "B between the sites. Nearest to the guest are 2 O at 1.48 to 1.50 Å."}, "D": {"r2SCAN_energy_eV": 1.13, "is": "B between the sites, with a displaced O atom 1.4 Å from it. Nearest to the guest are 2 O at 1.45 to 1.60 Å."}, "E": {"r2SCAN_energy_eV": 1.14, "is": "B between the sites. Nearest to the guest are 2 O at 1.51 to 1.57 Å."}, "F": {"r2SCAN_energy_eV": 1.15, "is": "B 0.5 Å from a site of O, with a displaced O atom 1.4 Å from it. Nearest to the guest are 1 O at 1.36 Å."}}, "hops": [{"hop": 1, "between": ["C", "F"], "largest_moves": "B by 1.8 Å", "r2SCAN_energies_along_it_eV": [0.94, 1.05, 1.16, 1.16, 1.21, 1.15], "is_the_highest": true}, {"hop": 2, "between": ["F", "C"], "largest_moves": "B by 0.8 Å", "r2SCAN_energies_along_it_eV": [1.15, 1.17, 1.08, 0.98, 0.94]}], "a_sequence_of_hops_that_repeats": [1, 2], "at_the_highest_saddle": "Nearest to the guest are 1 O at 1.37 Å.", "r2SCAN_top_of_the_lowest_path_found_that_passes_through_A_as_relaxed_eV": 1.5}, "r2SCAN_as_relaxed_by_sites_in_the_supercell_eV": {"96": 1.31, "288": 1.21, "96, for the larger cell's form and saddle": 1.32}, "structures": {"about": "The cells are the host's r²SCAN ones. The atoms are those within 4.5 Å of the guest, in Å from it, as r²SCAN relaxed them. The saddle needn't lie beside the lowest form.", "space_group": "Pca2_1 (29)", "conventional_cell_ang": [[5.246, 0.0, 0.0], [0.0, 5.03, 0.0], [0.0, 0.0, 5.059]], "supercell_ang": [[10.493, 0.0, 10.118], [10.493, 0.0, -10.118], [0.0, 15.091, -10.118]], "lowest_form": ["B 0.00 0.00 0.00", "O 0.84 0.85 -0.88", "O -0.91 -0.85 -0.97", "Hf -0.18 2.35 0.24", "O -1.38 -1.37 1.41", "Hf 0.22 -0.24 2.46", "Hf 2.47 -0.35 0.13", "Hf 0.01 -2.52 0.16", "O 1.51 -1.64 -1.28", "O -1.99 1.62 -0.60", "Hf -2.66 -0.15 0.17", "Hf 0.33 -0.26 -2.64", "O 1.53 -1.91 1.41", "O 2.00 0.72 1.88", "O -0.56 1.65 2.27", "O -0.63 1.42 -3.21", "O 3.41 1.39 -0.60", "O -3.17 0.76 1.99", "O 1.31 3.40 1.36", "O 2.05 0.74 -3.25", "O 1.51 3.43 -1.18", "O -1.77 -3.51 -0.65", "O -1.30 -1.25 -3.64", "O -3.62 -1.56 -1.17", "O -0.58 -3.63 1.94", "O -1.14 3.83 -1.17", "Hf -2.37 2.47 -2.45", "O -1.14 -1.19 3.88", "O -1.34 3.83 1.38", "Hf -2.38 -2.67 -2.45", "O 1.36 -1.66 -3.80", "Hf -2.39 2.50 2.70", "O 4.00 -1.22 1.35", "O 0.83 -4.28 -0.59", "O 1.49 -1.61 3.86", "Hf -2.38 -2.64 2.67", "Hf 2.88 2.41 -2.40", "O -3.96 -1.58 1.37", "O 4.14 -1.27 -1.20"], "highest_saddle": ["B 0.00 0.00 0.00", "O 0.41 0.30 1.27", "Hf -0.44 -1.59 1.44", "Hf -0.09 1.48 -1.61", "O -2.24 -0.44 0.76", "O -1.15 -0.10 -2.40", "O -1.46 2.27 -0.11", "O 1.68 0.35 -2.12", "O 1.24 -2.45 0.02", "O 1.17 2.60 -0.07", "Hf 2.27 1.37 1.29", "Hf -2.48 -1.29 -1.15", "O 3.02 -0.36 0.55", "Hf 2.51 -1.34 -1.29", "O -1.51 -2.88 0.04", "O -0.90 -0.53 3.31", "Hf -3.04 1.33 1.25", "O 0.97 -2.30 -2.54", "O 1.05 -2.41 2.59", "O -1.59 2.25 2.47", "O 1.84 0.40 3.27", "Hf -0.38 3.60 1.19", "O 1.04 2.72 2.50", "Hf -0.04 -3.70 -1.26", "Hf -0.02 1.25 3.75", "O -1.58 -2.67 -2.51", "O -1.71 2.46 -2.65", "O -3.56 0.32 -1.90", "O 1.10 2.84 -2.67", "Hf -0.41 -1.35 -3.88", "O -1.69 -2.85 2.59", "O 3.81 2.30 -0.03"]}, "warnings_in_any_run_including_those_set_aside": {"cutoff_below_recommended": "The cutoff of 420 eV is below the recommended 500 eV.", "changed_orbitals": "An atom's p, d or f electrons moved to other orbitals or atoms between two SCF runs.", "neb_electronic_states": "The barrier may be based on energies from two different electronic states.", "neb_end_point": "The first end point is at least 0.020 eV higher than another geometry on the same side of the energy maximum, so the barrier from this end point is underestimated.", "lost_moment": "An atom or the cell lost its initial magnetic moment."}, "run_times": ["a first look at one charge, with several r²SCAN relaxations side by side, in our DFT code (97 atoms): 618 s on 16 vCPUs (AMD EPYC).", "a stretch of the search, which is many r²SCAN relaxations and elastic bands, in our DFT code, 10 runs (97 to 289 atoms): 1,648 to 7,010 s each on 16 vCPUs (AMD EPYC).", "r²SCAN single point, in our DFT code, 2 runs (97 atoms): 29 to 33 s each on 16 vCPUs (AMD EPYC).", "r²SCAN single point, at the higher cutoff and on the finer mesh, in our DFT code, 4 runs (289 atoms): 195 to 230 s each on 16 vCPUs (AMD EPYC).", "relaxations in r²SCAN and then in HSE06, in our DFT code (97 atoms): 133 s on 16 vCPUs (AMD EPYC).", "elastic bands in r²SCAN and then in HSE06, with their ends' relaxations, in our DFT code, 3 runs (97 atoms): 762 to 1,374 s each on 16 vCPUs (AMD EPYC).", "HSE06 single point, in our DFT code (97 atoms): 88 s on 16 vCPUs (AMD EPYC).", "r²SCAN single points that test a closed shell against spin-polarised states, in our DFT code (289 atoms): 736 s on 16 vCPUs (AMD EPYC).", "r²SCAN and HSE06 single points that test a closed shell against spin-polarised states, in our DFT code, 2 runs (97 atoms): 461 to 726 s each on 16 vCPUs (AMD EPYC)."]}